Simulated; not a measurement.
{"formula": "La3Pt5", "space_group": "C2/m", "property": "orbital make-up of the electronic states", "method": {"name": "r²SCAN, with Löwdin's projections of the states", "program": "our DFT code", "known_error": "In our tests on 61 crystals, our DFT code and VASP agreed within 0.05 eV on a centre and 1 point on a share nine times in ten, but another choice of orbitals often changes a share by 10 to 60% of itself, and typically moves a centre by 0.1 eV, or by 0.3 for an early metal's d and 0.7 for a metal's p."}, "notes": ["Our DFT code projects the states on free atoms' orbitals, made orthogonal by Löwdin's method, and our own script averages over energy, so counts and shares are approximate.", "A shell's centre is the mean energy of the middle 80% of its filled states, over all its element's atoms, and its marks are the means around their 10% and 90% points. Its count includes its share of the bonds, so a formally empty shell has one too.", "Energies are from the Fermi level, and states are counted down to −12 eV, or −17 for La 5d. A shell may have gaps between its marks, so its centre is a mean and needn't be a level. Weight in a distant band can pull a mark far out, and the centre too.", "Densities of states are of both spins, and are converged to about 5%, except beside narrow peaks and in dips. Those at the Fermi level are averaged over about 0.1 eV, so beside a steep edge they take in its tail.", "The rest of the states lies in shells that aren't named, such as most elements' outer s, or in no orbital, as between the atoms. Most metals' empty p shells aren't projected on, so their neighbours' counts and shares take in part of that weight.", "The d shell of La is wide enough to take in part of the neighbours' states, so its weight in the filled states and at the Fermi level can be too high.", "The f shell of La is empty in the free atom, so its count is mixed in from other states, and its weight in the filled states and at the Fermi level depends much on the projection.", "These states are calculated without spin–orbit coupling, which would split Pt 5d."], "values": {"filled_shells": {"La 5d": {"electrons_per_atom": 2.0, "centre_eV": -2.88, "lower_mark_eV": -5.2, "upper_mark_eV": -0.6}, "La 4f": {"electrons_per_atom": 0.2, "centre_eV": -2.29, "lower_mark_eV": -4.3, "upper_mark_eV": -0.6}, "Pt 5d": {"electrons_per_atom": 9.0, "centre_eV": -3.14, "lower_mark_eV": -4.8, "upper_mark_eV": -1.5}}, "states_at_the_fermi_level_per_eV_per_atom": 0.4, "mean_states_per_eV_per_atom_in_ranges_from_the_fermi_level": {"−1.5 to 0 eV": 0.56, "−0.3 to 0 eV": 0.31, "0 to 0.3 eV": 0.51, "0 to 1.5 eV": 0.66}, "shares_at_the_fermi_level_percent": {"La 5d": 39, "Pt 5d": 28, "La 4f": 4, "the rest": 29}, "states_at_the_fermi_level_per_eV_per_atom_of_its_element": {"La 5d": 0.42, "La 4f": 0.042, "Pt 5d": 0.17}}, "structure": {"cell": {"a": 7.086, "b": 15.491, "c": 7.013, "beta": 109.12}, "sites": [["La", "4g", 0, 0.1601, 0], ["La", "4h", 0, 0.2721, 0.5], ["La", "4i", 0.4229, 0, 0.2252], ["Pt", "4i", 0.1309, 0, 0.805], ["Pt", "8j", 0.1462, 0.3421, 0.1733], ["Pt", "8j", 0.1818, 0.0926, 0.4521]], "relaxed_in": "r²SCAN", "starting_structure": "a calculated one from the Alexandria database"}, "ground_state": {"method": "r²SCAN", "program": "our DFT code", "energy_above_hull_meV_per_atom": 94, "magnetic_order": "none"}, "notes_on_the_results": {"notes": ["Within 1.5 eV of the Fermi level the density of states, per eV and atom and averaged over about 0.1 eV, is highest (1.25) at the lower end of that range. Within 1.5 eV of the Fermi level it is lowest (0.25) at −0.95 eV."]}, "run_times": {"this_property": ["Our DFT code, r²SCAN single point with density of states (16 atoms, 6×6×6 k-mesh, 1,210-point k-mesh for the density of states): 3.5 min on 16 vCPUs (Intel Xeon)."]}}